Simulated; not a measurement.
{"formula": "Cs4CaMg3F12", "space_group": "R-3m", "property": "elastic stiffness", "method": {"name": "r²SCAN, from the stresses under strains of about 1% with the atoms relaxed, at 0 K", "program": "dft", "known_error": "In our tests of r²SCAN on semiconductors and insulators without moments, the bulk modulus was typically 6% from the measured one (167 crystals), and the shear modulus 4%, mostly too high (57)."}, "notes": ["The constants are the independent ones, in Voigt's notation, with x along a and y in the plane of a and b.", "The first three moduli are a polycrystal's, as Hill's means of Reuss's and Voigt's bounds, and they give the sound speeds and the Debye temperature. The hydrostatic bulk modulus is a single crystal's, in the limit of zero pressure. The minimum conductivity is Cahill's estimate of what vibrations alone would carry in the same solid fully disordered, at high temperature, and isn't the crystal's.", "An elastically stable crystal can still have unstable vibrations.", "The remaining notes are on the crystal's structure and ground state.", "The gap of a halide in r²SCAN is typically 25 to 35% too narrow, by our tests."], "structure": {"cell": {"a": 6.236, "c": 29.892}, "sites": [["Cs", "6c", 0, 0, 0.1313], ["Cs", "6c", 0, 0, 0.2835], ["Ca", "3a", 0, 0, 0], ["Mg", "3b", 0, 0, 0.5], ["Mg", "6c", 0, 0, 0.409], ["F", "18h", 0.1383, 0.8617, 0.4565], ["F", "18h", 0.1573, 0.8427, 0.6246]], "relaxed_in": "r²SCAN", "starting_structure": "a measured one from the Crystallography Open Database"}, "values": {"bulk_modulus_GPa": 50.6, "shear_modulus_GPa": 26.4, "young_modulus_GPa": 67.5, "poisson_ratio": 0.28, "elastically_stable": true, "elastic_constants_GPa": {"C11": 83.3, "C12": 31.6, "C13": 31.0, "C33": 104, "C44": 24.2, "C14": -1.0}, "density_g_per_cm3": 4.32, "hydrostatic_bulk_modulus_GPa": 50.4, "bulk_modulus_bounds_GPa": [50.4, 50.9], "shear_modulus_bounds_GPa": [26.2, 26.7], "universal_anisotropy_index": 0.1, "bulk_over_shear_modulus": 1.92, "young_moduli_along_x_y_z_GPa": [67.2, 67.2, 87.4], "linear_compressibilities_along_x_y_z_per_TPa": [7.28, 7.28, 5.27], "longitudinal_sound_speed_km_per_s": 4.46, "transverse_sound_speed_km_per_s": 2.47, "mean_sound_speed_km_per_s": 2.76, "debye_temperature_K": 320, "minimum_lattice_thermal_conductivity_W_per_m_K": 0.8}, "ground_state": {"method": "r²SCAN", "program": "dft", "energy_above_hull_meV_per_atom": 0, "magnetic_order": "none"}, "run_times": {"this_property": ["r²SCAN relaxation in a fixed cell for the elastic constants, 5 runs (20 atoms, 64 k-points): from 10 s (3 steps) to 19 s (4 steps) on 16 vCPUs (AMD EPYC), summing to 74 s."]}}